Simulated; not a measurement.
{"formula": "Ba5(PO4)3Br", "space_group": "P6_3/m", "property": "lattice thermal conductivity", "of": {"temperature_K": 300}, "method": {"name": "the phonons' Boltzmann equation with three-phonon, four-phonon and isotope scattering, and wave-like tunnelling between branches, on forces from r²SCAN", "program": "The DFT code, phono3py 4.13 and FourPhonon 1.3, with our own scripts for the force constants", "known_error": "In our test of r²SCAN near 300 K on 7 crystals with such strongly damped phonons, it was typically a factor of 1.4 from the measured value, and mostly too low."}, "notes": ["The conductivity is a mean over directions, for the perfect lattice as it is at 0 K, whether or not that survives to this temperature.", "The force constants were fitted to the forces in 34 randomly displaced supercells, with Born charges found by perturbation theory with r²SCAN.", "The strongest bonds set the cubic forces' share, which says little of a loosely held atom.", "The carriers' medians are weighted by the heat that each mode carries, and that of the free path needn't be the product of the other two. These medians follow whichever modes still carry the heat, so more scattering can raise them.", "Branches are counted from the lowest at each wavevector.", "The phonons' mesh has 125 wavevectors, and a listed mode's share of the heat is that of all its equivalent wavevectors together. The modes nearest Γ also stand for the longer waves that the mesh misses, so their shares, and those of the lowest frequencies, depend on the mesh.", "Tunnelling between branches is in the conductivity, and is left out of the shares of the heat and of the medians.", "An element's sites are numbered in the order in which the structure lists them.", "Wavevectors q are in the reciprocal axes of the conventional cell.", "The remaining notes are on the crystal's structure and ground state.", "The gap in r²SCAN is typically 20 to 30% too narrow, by our tests."], "caution": "Some of these results are doubtful; see the notes after them.", "values": {"conductivity_W_per_m_K": 1.1, "conductivity_by_axis_W_per_m_K": {"a": 0.99, "b": 0.99, "c": 1.2}, "isotopically_pure_conductivity_W_per_m_K": 1.1, "conductivity_in_100_nm_grains_W_per_m_K": 0.9, "conductivity_by_axis_within_one_100_nm_grain_W_per_m_K": {"a": 0.84, "b": 0.84, "c": 1.0}, "frequency_below_which_heat_is_carried_in_100_nm_grains_cm-1": {"50%": 39, "90%": 111}, "percent_of_heat_by_the_lowest_three_branches_in_100_nm_grains": 74, "lattice_thermal_diffusivity_mm2_per_s": 0.59, "isochoric_heat_capacity_MJ_per_m3_K": 1.79, "heat_carriers": {"median_free_path_nm": 17, "median_speed_km_per_s": 2.3, "median_lifetime_ps": 7.7, "percent_of_heat_capacity_that_carries_half_the_heat": 0.46}, "frequency_below_which_heat_is_carried_cm-1": {"50%": 36, "90%": 98}, "percent_of_heat_by_frequency_cm-1": {"0 to 20": 15, "20 to 40": 40, "40 to 60": 27, "60 to 80": 3, "80 to 100": 5, "100 to 120": 3, "120 to 140": 1, "140 to 160": 1, "over 160": 5}, "percent_of_heat_by_branch": {"1": 23, "2": 29, "3": 27, "4": 2, "5": 1, "6": 0, "7 to 126": 18}, "modes_that_carry_the_most_heat": [{"branch": 3, "at": "q = (1/5, 0, 0)", "equivalent_wavevectors": 6, "frequency_cm-1": 32, "speed_km_per_s": 4.2, "lifetime_ps": 9.7, "percent_of_heat": 10.4}, {"branch": 2, "at": "q = (1/5, 0, 0)", "equivalent_wavevectors": 6, "frequency_cm-1": 19, "speed_km_per_s": 2.5, "lifetime_ps": 22, "percent_of_heat": 8.7}, {"branch": 3, "at": "q = (1/5, 0, 1/5)", "equivalent_wavevectors": 12, "frequency_cm-1": 53, "speed_km_per_s": 4.0, "lifetime_ps": 4.0, "percent_of_heat": 8.1}, {"branch": 3, "at": "q = (0, 0, 1/5)", "equivalent_wavevectors": 2, "frequency_cm-1": 43, "speed_km_per_s": 4.7, "lifetime_ps": 11, "percent_of_heat": 7.0}, {"branch": 1, "at": "q = (1/5, 0, 0)", "equivalent_wavevectors": 6, "frequency_cm-1": 18, "speed_km_per_s": 2.3, "lifetime_ps": 20, "percent_of_heat": 6.7}, {"branch": 1, "at": "q = (1/5, 0, 1/5)", "equivalent_wavevectors": 12, "frequency_cm-1": 27, "speed_km_per_s": 2.2, "lifetime_ps": 9.5, "percent_of_heat": 5.9}, {"branch": 2, "at": "q = (1/5, 0, 1/5)", "equivalent_wavevectors": 12, "frequency_cm-1": 28, "speed_km_per_s": 2.3, "lifetime_ps": 8.3, "percent_of_heat": 5.5}, {"branch": 2, "at": "q = (0, 0, 1/5)", "equivalent_wavevectors": 2, "frequency_cm-1": 22, "speed_km_per_s": 2.5, "lifetime_ps": 16, "percent_of_heat": 2.7}], "heat_capacity_weighted_anharmonic_linewidth_percent_of_frequency": 5.1, "cubic_forces_at_classical_thermal_displacements_percent_of_harmonic": 15, "four_phonon_percent_of_heat_carrying_phonons_scattering": 14, "tunnelling_percent_of_conductivity": 31}, "structure": {"cell": {"a": 10.384, "c": 7.681}, "sites": [["Ba", "4f", "1/3", "2/3", 0.0017], ["Ba", "6h", 0.0147, 0.2678, 0.25], ["P", "6h", 0.4096, 0.3703, 0.25], ["O", "6h", 0.131, 0.653, 0.25], ["O", "6h", 0.5397, 0.1221, 0.25], ["O", "12i", 0.0892, 0.3598, 0.5862], ["Br", "2b", 0, 0, 0]], "relaxed_in": "r²SCAN", "starting_structure": "a measured one from the Crystallography Open Database"}, "ground_state": {"method": "r²SCAN", "program": "dft", "energy_above_hull_meV_per_atom": 0, "magnetic_order": "none"}, "notes_on_the_results": {"notes": ["The conductivity would be 14% higher without four-phonon scattering, and unchanged in the relaxation-time approximation.", "Our own correction for the longest sound waves, which phono3py's mesh samples poorly, gives 16% of the conductivity.", "The grains' walls are taken to scatter every phonon. The conductivity in grains includes 0.33 W/(m K) of tunnelling, which was calculated again with the walls' scattering added to the modes' widths. The values by axis within one grain include tunnelling.", "Tunnelling isn't calculated again for the mean values without four-phonon scattering and with one isotope of each element, but is held at 0.33 W/(m K).", "By the fitted force constants, the lowest optical mode at Γ is 59 cm⁻¹, moving the atoms mostly perpendicular to c, with 83% of its kinetic energy on Ba (47% on Ba2 and 36% on Ba1) and 15% on O; and the lowest mode of the waves that double the cell, at M, is 39 cm⁻¹, moving the atoms mostly perpendicular to c, with 74% of its kinetic energy on Ba (41% on Ba1 and 33% on Ba2) and 19% on O. Under 40 cm⁻¹ the fit can be off by tens of cm⁻¹, and can hide a weak instability. A mode can be low because its atoms are heavy, so these shares needn't show which atom is held most loosely.", "At 300 K its phonons are strongly damped. Heat then also shifts their frequencies, which is left out, and can change the value by a third or more.", "A separate calculation of its harmonic spectrum, by frozen waves, found no imaginary mode at its own wavevectors."]}, "run_times": {"this_property": ["Drawing of randomly displaced supercells: 3 s on 4 vCPUs (AMD EPYC).", "r²SCAN single point, 38 runs: from 12 s (126 atoms, 2 k-points) to 39 s (210 atoms, 2 k-points) on 16 vCPUs (AMD EPYC), summing to 14 min.", "r²SCAN DFPT permittivity and Born charges with their ground state (42 atoms, 3×3×3 k-mesh, further k-points of its own for the field's response): 43 s on 16 vCPUs (AMD EPYC).", "phono3py and FourPhonon, phonon Boltzmann transport with three-phonon scattering and randomly sampled four-phonon processes, after a fit of force constants to given forces (42 atoms, 125 three-phonon q-points): 4.7 min on 16 vCPUs (AMD EPYC).", "Together these used 5.3 vCPU-hours."]}}